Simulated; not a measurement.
{"formula": "RbPdHBr6", "space_group": "P-1", "property": "orbital make-up of the electronic states", "method": {"name": "r²SCAN+rVV10, with Löwdin's projections of the states", "program": "our DFT code", "known_error": "In our tests on 61 crystals, our DFT code and VASP agreed within 0.05 eV on a centre and 1 point on a share nine times in ten, but another choice of orbitals often changes a share by 10 to 60% of itself, and typically moves a centre by 0.1 eV, or by 0.3 for an early metal's d and 0.7 for a metal's p."}, "notes": ["Our DFT code projects the states on free atoms' orbitals, made orthogonal by Löwdin's method, and our own script averages over energy, so counts and shares are approximate.", "A shell's centre is the mean energy of the middle 80% of its filled states, over all its element's atoms, and its marks are the means around their 10% and 90% points. Its count includes its share of the bonds, so a formally empty shell has one too.", "Energies are from the valence-band top, and states are counted down to −12 eV, or −17 for Rb 4p and Br 4p. A shell may have gaps between its marks, so its centre is a mean and needn't be a level. Weight in a distant band can pull a mark far out, and the centre too.", "The shares of the highest filled and the lowest empty state are means over any states that are degenerate with them. Those within 0.3 eV can differ, since a flatter band nearby can outweigh that state.", "The rest of the states lies in shells that aren't named, such as most elements' outer s, or in no orbital, as between the atoms. Most metals' empty p shells aren't projected on, so their neighbours' counts and shares take in part of that weight.", "These states are calculated without spin–orbit coupling, which would split Br 4p and Rb 4p."], "caution": "The crystal's structure or ground state is in some doubt; see the notes after the results.", "values": {"filled_shells": {"Rb 4p": {"electrons_per_atom": 6.0, "centre_eV": -9.6, "lower_mark_eV": -9.6, "upper_mark_eV": -9.6}, "Pd 4d": {"electrons_per_atom": 8.5, "centre_eV": -3.67, "lower_mark_eV": -4.8, "upper_mark_eV": -1.2}, "H 1s": {"electrons_per_atom": 0.6, "centre_eV": -6.0, "lower_mark_eV": -6.3, "upper_mark_eV": -3.9}, "Br 4p": {"electrons_per_atom": 5.3, "centre_eV": -1.94, "lower_mark_eV": -4.6, "upper_mark_eV": -0.5}}, "shares_within_0.3_eV_of_the_valence_band_top_percent": {"Br 4p": 97, "Pd 4d": 2, "the rest": 1}, "shares_within_0.3_eV_of_the_conduction_band_bottom_percent": {"Br 4p": 65, "Pd 4d": 32, "the rest": 3}, "shares_of_the_highest_filled_state_percent": {"Br 4p": 98, "Pd 4d": 2}, "shares_of_the_lowest_empty_state_percent": {"Br 4p": 60, "Pd 4d": 35, "the rest": 4}}, "structure": {"cell": {"a": 6.298, "b": 6.482, "c": 7.858, "alpha": 105.1, "beta": 107.61, "gamma": 109.35}, "sites": [["Rb", "1a", 0, 0, 0], ["Pd", "1g", 0, 0.5, 0.5], ["H", "1h", 0.5, 0.5, 0.5], ["Br", "2i", 0.0852, 0.5889, 0.2302], ["Br", "2i", 0.2744, 0.2983, 0.5295], ["Br", "2i", 0.3606, 0.8839, 0.7466]], "relaxed_in": "r²SCAN+rVV10", "starting_structure": "a calculated one from the Alexandria database"}, "ground_state": {"method": "r²SCAN+rVV10", "program": "our DFT code", "energy_above_hull_meV_per_atom": 56, "magnetic_order": "none"}, "notes_on_the_results": {"notes": ["The highest energy at which Rb 4p holds most of the states is −9.53 eV, and the next band begins 3.10 eV above that.", "The remaining notes are on the crystal's structure and ground state.", "In our tests on compounds of Rh, Ir, Pd, Pt or Au with oxygen or a halogen, so narrow a gap in r²SCAN+rVV10 was typically 45 to 65% narrower than HSE06's, which may itself be too wide."]}, "run_times": {"this_property": ["Our DFT code, r²SCAN+rVV10 single point with density of states (9 atoms, 180 k-points, 800-point k-mesh for the density of states): 32 s on 16 vCPUs (Intel Xeon)."]}}